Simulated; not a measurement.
{"material": "amorphous SiO₂/largely crystalline HfO₂ with an oxide layer of 75% Ti and 25% Hg", "family": "dipole layers between amorphous silica and largely crystalline hafnia", "design": {"dopant": "Ti", "codopant": "Hg", "share": 25}, "added_cations_1e14_per_cm2": {"Hg": 1.81, "Ti": 5.44}, "method": "Learned potentials made this structure. NEP89 quenched the two films, and PET-MAD relaxed them, and then, with every mass set to 25 u, melted the middle of the stack at 5000 K, held it at 3200 K for 4.5 ps, cooled it to 1400 K in 9 ps and then to 100 K, and relaxed it. r²SCAN at 500 eV (PAW, Γ point, dipole correction) then relaxed it for up to 12 steps, towards 0.12 eV/Å. Atoms tagged 0 stayed where the potentials put them, and those tagged 2 moved as one body. The undoped stacks' and crystalline oxides' values were calculated beforehand in the DFT code, with the same PAW files. A threshold shift is the vacuum step of a blank, which is the same stack with a layer of HfO₂, less this stack's.", "check_against_measurements": "This method missed its check: for six elements, differences between mean shifts were 0.32 V off, where 0.25 was allowed and predicting no change gives 0.44. That supports a large change's direction, and not its size. The other quantities are unchecked. No measured shift was compared for Hg. Measured with Ti alone, in other stacks: about +0.25 V for 1 nm of its oxide (Maeng et al., Applied Physics Letters 96, 082905, 2010).", "limits": "There is no silicon channel, gate metal or fixed charge, and the layer was put at the interface by hand. The potentials have no explicit long-range electrostatics. PET-MAD's energies favour large dipoles more than r²SCAN's do, so it probably exaggerates differences between layers. The slab's free faces can set its gap. The melt's height is fixed by an assumed volume for each oxide, which the added thickness mostly repeats.", "note": "This is one small glass. Its step scatters from glass to glass by 0.6 to 1.2 V, depending on the layer, so only the mean of many is a prediction. A state's shares are as the DFT code divides it among the atoms, and another division would give other shares.", "zero_of_the_shifts": "The blank only adds HfO₂ to HfO₂, which should shift nothing, yet its vacuum step lies 0.26 ± 0.05 V from that of the stack with no layer, for an unknown cause. So the zero of these shifts is unsure by about that much, and those from the blank were mostly more negative than the measured ones.", "threshold_shift_of_all_cells_V": {"mean": -0.39, "standard_error": 0.068, "cells": 112, "mean_from_the_stack_with_no_layer": -0.12}, "r2SCAN": {"vacuum_step_hafnia_less_silica_eV": -2.034, "slab_gap_eV": 3.117, "highest_filled_state_shares": {"O": 0.95, "Si": 0.03, "Hf": 0.0, "Hg": 0.01, "Ti": 0.01}, "lowest_empty_state_shares": {"O": 0.25, "Si": 0.0, "Hf": 0.04, "Hg": 0.0, "Ti": 0.71}, "threshold_shift_V": 0.344, "largest_force_left_eV_per_angstrom": 0.093, "dopants": {"Hg": {"effective_coordination_number": 2.07, "oxygen_bond_angstrom": 2.042, "share_of_its_oxygens_on_Si": 0.0, "share_of_its_oxygens_on_Hf": 0.75}, "Ti": {"effective_coordination_number": 4.65, "oxygen_bond_angstrom": 1.883, "share_of_its_oxygens_on_Si": 0.35, "share_of_its_oxygens_on_Hf": 0.57}}, "Si_O_Si_bridges": 43, "oxygens_on_one_Si": 10, "O_O_bonds": 0}, "structure_from_the_learned_potentials": {"cell_angstrom": [10.5, 10.5, 29.0], "elements": "O O O O O O O O O Si O O Si Si O Si Si Si O O O O O O O Si O O O O O Si O O O O O O O O O O Si Si Si O Si O O O Si O O O Si Si O O Si Si Si O Si O Si Si O O Si O Si Si O Hf O O O O O O O Hf Hf O O O Hf Hf O Hf O O O Hf Hf O Hf O O O Hf O O O O O O Hf O O O O Hf O O Hf O Hf Hf O O O O Hf O Hf O O O O O Hf O Hf Hf O Hf Hf O Hf O Hf O O O O O Hg Ti O O Hg O O O O O O Ti O O Ti O Ti Ti Ti", "tags": "1001000100101011101011011101100011011110001100100000001011101111101100002221211212211121211222111111121212112122211111221221121112222212212221221111111111111111111111", "positions_angstrom": [[3.779, 2.705, 12.876], [7.977, 2.748, 6.941], [0.426, 9.484, 7.524], [4.716, 8.095, 13.512], [2.584, 2.646, 5.814], [4.185, 0.449, 6.275], [9.515, 9.741, 5.337], [1.734, 5.75, 10.03], [2.039, 4.202, 7.84], [7.746, 1.691, 8.137], [2.776, 6.353, 15.1], [6.371, 1.012, 7.68], [3.1, 1.726, 9.302], [0.568, 9.525, 5.897], [8.342, 5.793, 12.569], [5.048, 4.39, 9.421], [1.986, 6.604, 11.398], [9.56, 9.828, 8.311], [6.556, 10.419, 10.408], [1.297, 8.131, 5.4], [8.421, 6.341, 10.126], [4.068, 0.541, 9.758], [8.597, 4.931, 5.7], [0.415, 10.398, 11.742], [7.607, 2.138, 9.711], [2.757, 2.352, 14.075], [0.085, 3.268, 6.312], [9.052, 8.23, 11.923], [5.036, 4.437, 11.05], [8.351, 9.051, 7.556], [9.152, 0.88, 8.141], [5.559, 10.349, 6.933], [1.395, 5.879, 12.725], [1.142, 7.988, 11.232], [2.138, 6.81, 7.575], [1.987, 1.841, 10.503], [9.738, 9.288, 9.777], [5.962, 2.175, 11.779], [1.688, 1.478, 13.253], [9.245, 4.48, 8.284], [2.243, 1.184, 7.966], [7.773, 6.522, 7.651], [10.353, 8.97, 11.224], [4.861, 7.704, 11.941], [9.147, 3.828, 6.775], [1.614, 5.299, 5.517], [5.114, 3.429, 12.322], [8.038, 7.598, 5.314], [1.598, 0.23, 5.564], [6.657, 4.666, 8.91], [1.607, 3.85, 6.322], [4.051, 5.562, 8.834], [10.165, 6.702, 6.68], [6.602, 9.758, 5.793], [7.119, 1.321, 11.057], [1.216, 6.734, 6.24], [2.388, 3.785, 14.784], [6.425, 7.27, 11.673], [5.156, 9.873, 9.739], [2.69, 1.112, 6.397], [8.022, 7.002, 11.552], [3.584, 6.723, 11.654], [1.027, 1.42, 11.76], [4.598, 8.798, 10.783], [3.126, 0.095, 16.309], [8.066, 5.465, 8.831], [4.18, 2.987, 9.081], [8.145, 1.12, 12.315], [8.619, 6.443, 6.278], [5.19, 9.317, 8.165], [2.451, 5.576, 8.588], [8.099, 9.102, 5.944], [5.58, 3.901, 21.869], [4.11, 7.402, 23.256], [2.814, 2.155, 23.631], [1.788, 5.555, 20.032], [5.256, 9.151, 23.682], [6.937, 5.652, 19.911], [9.67, 1.419, 14.969], [8.109, 3.903, 21.679], [4.986, 4.042, 19.125], [6.696, 5.651, 22.159], [1.446, 2.154, 22.156], [1.75, 2.223, 20.063], [7.477, 8.906, 15.228], [9.284, 6.623, 17.772], [1.447, 9.153, 22.154], [0.43, 5.707, 18.368], [0.008, 2.151, 23.683], [2.705, 0.493, 19.525], [4.845, 7.203, 19.282], [2.815, 9.156, 23.628], [2.813, 5.657, 23.63], [4.11, 0.401, 23.259], [8.291, 4.099, 19.507], [6.816, 0.299, 18.197], [3.045, 3.788, 19.501], [3.196, 1.408, 15.338], [4.578, 10.478, 17.027], [5.608, 4.247, 13.617], [5.542, 9.008, 18.212], [2.86, 7.403, 21.671], [1.584, 9.283, 20.045], [5.255, 5.651, 23.681], [2.594, 3.244, 17.608], [8.064, 5.654, 23.635], [7.323, 2.199, 19.848], [5.907, 2.231, 18.264], [0.33, 3.904, 21.869], [6.928, 9.041, 20.007], [0.331, 7.404, 21.868], [0.008, 9.153, 23.682], [9.361, 7.403, 23.261], [4.8, 7.707, 16.688], [9.902, 0.625, 18.52], [5.494, 5.75, 18.113], [1.988, 0.115, 17.557], [8.562, 7.552, 16.096], [4.109, 3.901, 23.259], [8.11, 0.403, 21.677], [9.446, 8.916, 19.458], [8.066, 2.155, 23.636], [8.111, 7.402, 21.677], [6.424, 4.008, 15.371], [9.937, 3.736, 18.348], [6.697, 2.153, 22.161], [4.261, 1.742, 19.304], [9.922, 8.983, 16.698], [1.287, 7.604, 18.234], [2.86, 0.403, 21.673], [5.582, 0.403, 21.869], [9.362, 0.402, 23.26], [0.331, 0.403, 21.865], [1.445, 5.655, 22.155], [2.858, 7.544, 19.533], [5.256, 2.152, 23.686], [6.698, 9.153, 22.159], [8.284, 0.158, 19.568], [5.584, 7.402, 21.868], [9.36, 3.902, 23.263], [8.065, 9.155, 23.634], [8.254, 7.283, 19.518], [2.857, 3.903, 21.675], [0.007, 5.653, 23.684], [10.371, 4.109, 14.094], [7.036, 7.49, 17.817], [2.818, 9.28, 15.414], [9.953, 2.475, 16.702], [3.852, 7.808, 15.136], [1.047, 5.171, 16.52], [3.268, 5.679, 18.13], [6.931, 0.293, 15.494], [4.847, 4.772, 16.353], [10.32, 2.477, 11.915], [9.98, 6.563, 14.805], [3.965, 9.379, 19.389], [9.526, 5.668, 19.989], [6.233, 2.135, 16.161], [1.116, 5.47, 14.464], [7.592, 5.704, 15.461], [8.002, 3.419, 14.145], [0.28, 9.434, 18.138], [7.084, 4.014, 17.796], [8.857, 5.176, 14.118], [2.883, 4.635, 16.532], [9.238, 2.209, 13.401]]}, "structure_after_r2SCAN": {"cell_angstrom": [10.5, 10.5, 29.0], "elements": "O O O O O O O O O Si O O Si Si O Si Si Si O O O O O O O Si O O O O O Si O O O O O O O O O O Si Si Si O Si O O O Si O O O Si Si O O Si Si Si O Si O Si Si O O Si O Si Si O Hf O O O O O O O Hf Hf O O O Hf Hf O Hf O O O Hf Hf O Hf O O O Hf O O O O O O Hf O O O O Hf O O Hf O Hf Hf O O O O Hf O Hf O O O O O Hf O Hf Hf O Hf Hf O Hf O Hf O O O O O Hg Ti O O Hg O O O O O O Ti O O Ti O Ti Ti Ti", "tags": "1001000100101011101011011101100011011110001100100000001011101111101100002221211212211121211222111111121212112122211111221221121112222212212221221111111111111111111111", "positions_angstrom": [[3.809, 2.512, 12.714], [7.977, 2.748, 6.941], [0.426, 9.484, 7.524], [4.867, 8.008, 13.428], [2.584, 2.646, 5.814], [4.185, 0.449, 6.275], [9.515, 9.741, 5.337], [1.721, 5.724, 10.01], [2.039, 4.202, 7.84], [7.746, 1.691, 8.137], [2.909, 6.17, 14.932], [6.371, 1.012, 7.68], [3.139, 1.743, 9.252], [0.568, 9.525, 5.897], [8.288, 5.78, 12.509], [5.052, 4.378, 9.375], [2.014, 6.583, 11.353], [9.56, 9.828, 8.311], [6.596, 10.368, 10.351], [1.297, 8.131, 5.4], [8.513, 6.338, 10.092], [4.126, 0.589, 9.74], [8.597, 4.931, 5.7], [0.459, 10.378, 11.623], [7.622, 2.133, 9.706], [2.792, 2.216, 13.921], [0.085, 3.268, 6.312], [9.087, 8.204, 11.915], [5.015, 4.35, 11.001], [8.351, 9.051, 7.556], [9.152, 0.88, 8.141], [5.559, 10.349, 6.933], [1.435, 5.787, 12.631], [1.172, 7.965, 11.216], [2.138, 6.81, 7.575], [2.034, 1.885, 10.444], [9.718, 9.228, 9.755], [6.061, 2.11, 11.776], [1.599, 1.479, 13.148], [9.245, 4.48, 8.284], [2.243, 1.184, 7.966], [7.773, 6.522, 7.651], [10.376, 8.935, 11.181], [4.905, 7.678, 11.84], [9.147, 3.828, 6.775], [1.614, 5.299, 5.517], [5.125, 3.321, 12.242], [8.038, 7.598, 5.314], [1.598, 0.23, 5.564], [6.657, 4.666, 8.91], [1.607, 3.85, 6.322], [4.051, 5.562, 8.834], [10.165, 6.702, 6.68], [6.602, 9.758, 5.793], [7.172, 1.249, 11.013], [1.216, 6.734, 6.24], [2.48, 3.651, 14.626], [6.451, 7.266, 11.484], [5.164, 9.879, 9.72], [2.69, 1.112, 6.397], [8.051, 7.003, 11.488], [3.612, 6.711, 11.588], [1.023, 1.412, 11.618], [4.568, 8.84, 10.779], [3.223, -0.094, 16.082], [8.066, 5.465, 8.831], [4.211, 2.986, 8.97], [8.215, 0.956, 12.233], [8.619, 6.443, 6.278], [5.19, 9.317, 8.165], [2.451, 5.576, 8.588], [8.099, 9.102, 5.944], [5.764, 3.737, 21.635], [4.294, 7.237, 23.022], [2.999, 1.99, 23.397], [1.936, 5.394, 19.812], [5.441, 8.987, 23.448], [7.091, 5.491, 19.668], [9.698, 1.256, 14.841], [8.294, 3.738, 21.445], [5.156, 3.864, 18.921], [6.881, 5.487, 21.926], [1.63, 1.99, 21.922], [1.912, 2.056, 19.838], [7.598, 8.753, 15.005], [9.414, 6.464, 17.571], [1.631, 8.989, 21.92], [0.562, 5.57, 18.183], [0.192, 1.987, 23.449], [2.85, 0.329, 19.293], [5.01, 7.052, 19.085], [3.0, 8.992, 23.395], [2.998, 5.493, 23.396], [4.294, 0.237, 23.025], [8.45, 3.938, 19.276], [6.968, 0.132, 17.955], [3.209, 3.622, 19.273], [3.246, 1.226, 15.132], [4.692, 10.264, 16.757], [5.581, 4.136, 13.545], [5.679, 8.855, 17.976], [3.044, 7.239, 21.438], [1.742, 9.116, 19.82], [5.439, 5.486, 23.448], [2.748, 3.082, 17.392], [8.249, 5.49, 23.402], [7.487, 2.031, 19.621], [6.064, 2.064, 18.04], [0.514, 3.739, 21.636], [7.088, 8.879, 19.777], [0.515, 7.239, 21.635], [0.193, 8.989, 23.448], [9.545, 7.238, 23.028], [4.903, 7.516, 16.516], [10.061, 0.46, 18.315], [5.645, 5.595, 17.92], [2.12, -0.059, 17.344], [8.651, 7.405, 15.903], [4.293, 3.736, 23.026], [8.294, 0.238, 21.443], [9.601, 8.75, 19.242], [8.25, 1.99, 23.403], [8.296, 7.237, 21.444], [6.545, 3.834, 15.205], [10.11, 3.582, 18.156], [6.882, 1.989, 21.928], [4.408, 1.563, 19.045], [10.043, 8.812, 16.492], [1.446, 7.444, 18.009], [3.044, 0.239, 21.439], [5.766, 0.239, 21.636], [9.547, 0.237, 23.026], [0.516, 0.238, 21.632], [1.629, 5.49, 21.922], [3.023, 7.379, 19.305], [5.441, 1.988, 23.452], [6.882, 8.988, 21.925], [8.434, -0.003, 19.334], [5.768, 7.238, 21.635], [9.544, 3.738, 23.029], [8.25, 8.991, 23.401], [8.4, 7.131, 19.296], [3.042, 3.739, 21.441], [0.191, 5.489, 23.45], [10.452, 3.961, 13.973], [7.175, 7.35, 17.583], [2.865, 9.092, 15.208], [10.065, 2.315, 16.53], [3.939, 7.641, 14.981], [1.189, 5.035, 16.353], [3.434, 5.507, 17.952], [7.026, 0.133, 15.235], [4.982, 4.599, 16.192], [10.282, 2.432, 11.717], [10.078, 6.418, 14.65], [4.113, 9.216, 19.154], [9.667, 5.517, 19.792], [6.324, 1.956, 15.943], [1.188, 5.318, 14.349], [7.72, 5.528, 15.326], [8.057, 3.298, 13.903], [0.421, 9.261, 17.914], [7.249, 3.827, 17.558], [8.943, 5.051, 13.956], [3.04, 4.495, 16.333], [9.313, 2.074, 13.265]]}, "run_times": ["melt and quench of 2 cells with the learned potential PET-MAD, 64 runs (166 atoms): 3,304 to 5,383 s each on 4 vCPUs (AMD EPYC, Intel Xeon).", "r²SCAN relaxation, 123 runs (166 atoms): 114 to 1,283 s each on 16 vCPUs (AMD EPYC, Intel Xeon).", "HSE06 single point, 4 runs (166 atoms): 434 to 530 s each on 16 vCPUs (AMD EPYC)."]}